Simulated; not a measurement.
{"formula": "MgAg2Au9", "space_group": "P4/mmm", "property": "electric field gradients and quadrupole couplings", "method": {"name": "r²SCAN", "program": "dft", "known_error": "These runs use's own PAW data, which differ from the ground state's."}, "notes": ["The gradients are for atoms at rest. Vzz is the tensor's principal value of largest size. A coupling is the size of eQVzz/h, for the isotope's tabulated quadrupole moment Q (Stone, IAEA, INDC(NDS)-0833, 2021). A site's number counts its element's sites in the structure's order.", "Spin–orbit coupling is left out, which can move the gradients at and beside Au. In our tests it moved some heavy elements' by next to nothing, and Bi's in Bi₂Se₃ by over half."], "caution": "Some of these results are doubtful; see the notes after them.", "values": {"sites": {"Mg": {"Vzz_1e21_V_per_m2": -0.1, "asymmetry": 0.0, "isotope": "25Mg", "quadrupole_coupling_size_MHz": 0.46, "highest_NQR_line_MHz": 0.138}, "Ag": {"Vzz_1e21_V_per_m2": 0.2, "asymmetry": 0.0}, "Au1": {"Vzz_1e21_V_per_m2": -10.0, "asymmetry": 0.0, "Vzz_axis": "along c", "isotope": "197Au", "quadrupole_coupling_size_MHz": 132, "highest_NQR_line_MHz": 66.2}, "Au2": {"Vzz_1e21_V_per_m2": -3.74, "asymmetry": 0.15, "Vzz_axis": "at right angles to c", "isotope": "197Au", "quadrupole_coupling_size_MHz": 49.5, "highest_NQR_line_MHz": 24.9}, "Au3": {"Vzz_1e21_V_per_m2": -3.28, "asymmetry": 0.0, "Vzz_axis": "along c", "isotope": "197Au", "quadrupole_coupling_size_MHz": 43.4, "highest_NQR_line_MHz": 21.7}, "Au4": {"Vzz_1e21_V_per_m2": -6.67, "asymmetry": 0.25, "Vzz_axis": "at right angles to c", "isotope": "197Au", "quadrupole_coupling_size_MHz": 88.2, "highest_NQR_line_MHz": 44.6}}}, "structure": {"cell": {"a": 4.118, "c": 12.286}, "sites": [["Mg", "1a", 0, 0, 0], ["Ag", "2g", 0, 0, 0.3337], ["Au", "1c", 0.5, 0.5, 0], ["Au", "2e", 0, 0.5, 0.5], ["Au", "2h", 0.5, 0.5, 0.3325], ["Au", "4i", 0, 0.5, 0.1641]], "relaxed_in": "r²SCAN", "starting_structure": "a calculated one from the Alexandria database"}, "ground_state": {"method": "r²SCAN", "program": "dft", "energy_above_hull_meV_per_atom": 1, "magnetic_order": "none"}, "notes_on_the_results": {"notes": ["At Au1, a coarser mesh of k-points changes the gradient by 7%.", "At Au2, a coarser mesh of k-points changes the gradient by 15%.", "At Au4, a coarser mesh of k-points changes the gradient by 10%.", "By Löwdin's projections in the DFT code, Au1's d orbitals hold 9.78 electrons, and dxy + dx²−y² − (dxz + dyz)/2 − dz² is +0.02, with z along the axis of Vzz; Au2's d orbitals hold 9.78 electrons, and dxy + dx²−y² − (dxz + dyz)/2 − dz² is +0.01, with z along the axis of Vzz; Au4's d orbitals hold 9.78 electrons, and dxy + dx²−y² − (dxz + dyz)/2 − dz² is +0.02, with z along the axis of Vzz. These counts move charge from anions to cations, so they compare only between sites with like neighbours, and to about 0.03 electron. A positive imbalance makes Vzz more positive, but uneven p orbitals, which aren't counted, often outweigh it.", "The gradient at Au1, Au2, Au3 and Au4 is less sure than the known error says. Those of linear gold(I) were 11 to 38% too small, and those of square-planar gold(III) up to 1.9 mm/s off, most of all where the measured one is near zero.", "At Mg and Ag, a coarser mesh of k-points may change the gradient by up to a quarter, or by 0.04 × 10²¹ V/m² where it is small."]}, "run_times": {"this_property": ["r²SCAN single point with electric field gradients (12 atoms, 968 k-points): 1.7 min on 4 vCPUs (Intel Xeon).", "r²SCAN single point with electric field gradients on a coarser k-mesh as a check (12 atoms, 432 k-points): 46 s on 4 vCPUs (Intel Xeon).", "r²SCAN single point (12 atoms, 432 k-points): 39 s on 4 vCPUs (AMD EPYC).", "Together these used 12 vCPU-minutes."]}}